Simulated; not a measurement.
{"formula": "Au8Sn2Si", "space_group": "C2/m", "property": "relaxed structure and formation energy", "method": {"name": "r²SCAN", "program": "dft", "known_error": "On alloys and other crystals with few anions or none in our tests, it missed measured formation enthalpies by 0.05 eV per atom and volumes by 1.5% on average. Its competing phases and elements may have used any of our builds. Put on one zero, their energies agreed within 0.13 meV per atom in nine of ten, but about one magnetic run in fifty ended in another state."}, "notes": ["A learned potential took the relaxation's first steps, and DFT finished it. No distortion of lower symmetry was looked for, except any that an order of spins or orbitals brings, so the crystal may be unstable against one.", "The values with spin–orbit coupling rest on a further run, with no atom moved. All the others leave it out.", "The hull is built from a list of measured and predicted phases of these elements, in the same method. Most of those were relaxed by a learned potential and then loosely by DFT, which in a few left the potential's cell as it was.", "In our tests the cohesive energies of 22 transition metals missed by 0.4 eV per atom on average, and a compound carries its elements' errors in proportion.", "The states at the Fermi level are averaged over about 0.1 eV.", "A label such as Au1 counts that element's sites, in the structure's order.", "The formation energy is relative to fcc Au, grey Sn and diamond Si.", "Our list of phases has no other structure of this formula, so none was compared.", "r²SCAN puts grey tin, the reference for Sn, about 0.1 eV per atom too far below white tin, the metal (against the real difference in Mehl et al., arXiv:2010.07168). So a metal's formation energy can be about 0.1 eV too high for each Sn atom, as our fit to measured intermetallics also finds, with a wide scatter. That changes its energy above the hull only where elemental Sn is a competing phase."], "values": {"formation_energy_eV_per_atom": -0.01, "energy_above_hull_meV_per_atom": 46, "cohesive_energy_eV_per_atom": 3.52, "band_gap_eV": 0.0, "states_at_fermi_level_per_eV_per_atom": 0.33, "unenhanced_sommerfeld_coefficient_mJ_per_K2_per_mol_of_atoms": 0.77, "density_g_per_cm3": 14.34, "volume_Å3_per_atom": 19.39, "magnetic_order": "none", "formation_energy_with_spin_orbit_eV_per_atom": -0.011, "band_gap_with_spin_orbit_eV": 0.0, "states_at_fermi_level_with_spin_orbit_per_eV_per_atom": 0.34, "dimensions_of_bonding": 3, "is_polar": false, "nearest_neighbours_Å": {"Au–Si": 2.49, "Au–Sn": 2.74}, "neighbours": {"Au1": "1 Si at 2.59 Å, 2 Sn at 2.81 Å and 7 Au at 2.96 to 3.02 Å", "Au2": "1 Si at 2.49 Å, 7 Au at 2.88 to 3.00 Å and 2 Sn at 3.40 Å", "Au3": "4 Sn (1 at 2.74, 2 at 2.83 and 1 at 3.32 Å) and 5 Au (2 at 2.86, 2 at 2.88 and 1 at 2.94 Å)", "Au4": "2 Si at 2.57 Å (110° apart), 8 Au at 2.93 to 3.02 Å and 1 Sn at 3.19 Å", "Sn": "9 Au (5 at 2.74 to 2.83 and 4 at 3.19 to 3.40 Å)", "Si": "8 Au (2 at 2.49, 4 at 2.57 and 2 at 2.59 Å) [cube]"}, "shortest_distances_of_other_pairs_Å": {"Sn–Sn": 3.62}, "lowest_mixture_of_other_formulas": [{"formula": "Au4Si", "space_group": "I-42m", "share_of_atoms": 0.455, "formation_energy_eV_per_atom": -0.019, "structure_is_from": "OQMD"}, {"formula": "AuSn", "space_group": "P6_3/mmc", "share_of_atoms": 0.364, "formation_energy_eV_per_atom": -0.13, "structure_is_from": "the Materials Project"}, {"formula": "Au", "share_of_atoms": 0.182}], "energy_above_that_mixture_meV_per_atom": 46}, "structure": {"cell": {"a": 18.243, "b": 4.2, "c": 5.58, "beta": 93.96}, "sites": [["Au", "4i", 0.0752, 0, 0.6229], ["Au", "4i", 0.1329, 0, 0.1323], ["Au", "4i", 0.2588, 0, 0.8298], ["Au", "4i", 0.4701, 0, 0.746], ["Sn", "4i", 0.323, 0, 0.4008], ["Si", "2a", 0, 0, 0]], "relaxed_in": "r²SCAN", "before_relaxation": {"source": "a calculated one from the Alexandria database", "space_group": "C2/m", "cell": {"a": 18.309, "b": 4.371, "c": 5.498, "beta": 95.4}, "sites": [["Au", "4i", 0.0764, 0, 0.6303], ["Au", "4i", 0.1342, 0, 0.1507], ["Au", "4i", 0.259, 0, 0.8361], ["Au", "4i", 0.4712, 0, 0.7444], ["Sn", "4i", 0.3229, 0, 0.3975], ["Si", "2a", 0, 0, 0]]}}, "notes_on_the_results": {"notes": ["No lower state came from starting with parallel spins."]}, "run_times": {"relaxation_and_ground_state": ["The learned potential PET-MAD, first guess at the structure, which DFT may not use (11 atoms): 11 s on 4 vCPUs (Intel Xeon).", "r²SCAN single point, 2 runs (11 atoms): 11 s (160 k-points, light settings) and 15 s (48 k-points, spin-polarised) on 4 vCPUs (AMD EPYC).", "r²SCAN single point, 3 runs (11 atoms): from 7 s (160 k-points, spin-polarised, light settings) to 13 s (450 k-points) on 16 vCPUs (AMD EPYC), summing to 29 s.", "r²SCAN relaxation, 2 runs (11 atoms, 7 steps): 19 s (200 k-points) and 33 s (450 k-points) on 16 vCPUs (AMD EPYC).", "r²SCAN single point with band energies (11 atoms, 240 k-points, bands at 311 k-points): 15 s on 16 vCPUs (AMD EPYC).", "r²SCAN single point with density of states (11 atoms, 120 k-points, 960-point k-mesh for the density of states): 17 s on 16 vCPUs (AMD EPYC).", "r²SCAN+SOC single point with density of states (11 atoms, 120 k-points, 960-point k-mesh for the density of states): 51 s on 16 vCPUs (AMD EPYC).", "Together these used 46 vCPU-minutes."]}}